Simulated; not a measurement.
{"formula": "K2MgZnP2", "space_group": "Ibam", "property": "band gap", "method": {"name": "HSE06, without phonons or spin–orbit coupling, but for the values that name the coupling", "program": "dft", "known_error": "In our tests on 150 semiconductors to which it gave 1 to 4 eV, HSE06 missed the measured gap by 0.3 eV on average, and was up to about 1 eV too narrow in ionic ones."}, "notes": ["Coordinates of k are in the reciprocal axes of the conventional cell."], "structure": {"cell": {"a": 6.083, "b": 15.189, "c": 6.129}, "sites": [["K", "8j", 0.2428, 0.3233, 0], ["Mg", "4a", 0, 0, 0.25], ["Zn", "4b", 0.5, 0, 0.25], ["P", "8j", 0.24, 0.5914, 0]], "relaxed_in": "r²SCAN", "starting_structure": "a calculated one from the Alexandria database"}, "values": {"band_gap_eV": 2.06, "gap_type": "indirect", "valence_top_at": "zone-boundary point k = (0, 1, 0)", "conduction_bottom_at": "Γ", "least_direct_gap_eV": 2.1, "least_direct_gap_at": "Γ", "band_gap_with_spin_orbit_eV": 2.04}, "ground_state": {"method": "r²SCAN", "program": "dft", "energy_above_hull_meV_per_atom": 29, "band_gap_eV": 1.64, "magnetic_order": "none"}, "notes_on_the_results": {"notes": ["The gap with spin–orbit coupling is HSE06's, less the 0.02 eV that the coupling takes from the gap in r²SCAN on this structure."]}, "run_times": {"this_property": ["HSE06 single point with band energies (12 atoms, 32 k-points, bands at 2 k-points): 14 s on 16 vCPUs (Intel Xeon).", "r²SCAN+SOC single point with band energies (12 atoms, 32 k-points, with a search for the band edges over many further k-points): 11 s on 16 vCPUs (Intel Xeon).", "Together these used 6.7 vCPU-minutes.", "Of these, the runs added for a study of the band edges with spin–orbit coupling (methods run: r²SCAN+SOC) used 2.9 vCPU-minutes.", "A calculation may also rest on runs that weren't added for it."]}}